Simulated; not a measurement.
{"formula": "ScVO4", "space_group": "P2_1/c", "property": "electric field gradients and quadrupole couplings", "method": {"name": "r²SCAN", "program": "dft", "known_error": "In our tests on 74 crystals, 83 quadrupole couplings of various elements lay typically 10% from the measured ones, and within 25% four times in five, though small ones can be far off."}, "notes": ["The gradients are for atoms at rest. Vzz is the tensor's principal value of largest size. A coupling is the size of eQVzz/h, for the isotope's tabulated quadrupole moment Q (Stone, IAEA, INDC(NDS)-0833, 2021). A site's number counts its element's sites in the structure's order.", "The remaining notes are on the crystal's structure and ground state.", "The gap in r²SCAN is typically 20 to 30% too narrow, by our tests."], "values": {"sites": {"Sc": {"Vzz_1e21_V_per_m2": 4.04, "asymmetry": 0.55, "isotope": "45Sc", "quadrupole_coupling_size_MHz": 21.5, "highest_NQR_line_MHz": 4.46}, "V": {"Vzz_1e21_V_per_m2": 8.11, "asymmetry": 0.72, "Vzz_axis": "towards a neighbouring O", "isotope": "51V", "quadrupole_coupling_size_MHz": 10.2, "highest_NQR_line_MHz": 2.07}, "O1": {"Vzz_1e21_V_per_m2": -0.98, "asymmetry": 0.47, "isotope": "17O", "quadrupole_coupling_size_MHz": 0.609, "highest_NQR_line_MHz": 0.176}, "O2": {"Vzz_1e21_V_per_m2": 4.07, "asymmetry": 0.29, "isotope": "17O", "quadrupole_coupling_size_MHz": 2.52, "highest_NQR_line_MHz": 0.743}}}, "structure": {"cell": {"a": 5.491, "b": 4.691, "c": 5.445, "beta": 113.04}, "sites": [["Sc", "2a", 0, 0, 0], ["V", "2d", 0.5, 0, 0.5], ["O", "4e", 0.1785, 0.1695, 0.3805], ["O", "4e", 0.3731, 0.7085, 0.6845]], "relaxed_in": "r²SCAN", "starting_structure": "a calculated one from the Alexandria database"}, "ground_state": {"method": "r²SCAN", "program": "dft", "energy_above_hull_meV_per_atom": 136, "magnetic_order": "none"}, "notes_on_the_results": {"notes": ["By Löwdin's projections, V's d orbitals hold 3.11 electrons, and dxy + dx²−y² − (dxz + dyz)/2 − dz² is +0.02, with z along the axis of Vzz. These counts move charge from anions to cations, so they compare only between sites with like neighbours, and to about 0.03 electron. A positive imbalance makes Vzz more positive, but uneven p orbitals, which aren't counted, often outweigh it.", "The remaining notes are on the crystal's structure and ground state.", "The crystal lies 136 meV per atom above another structure of this formula, a measured one (COD 4501809) in space group I4_1/amd."]}, "run_times": {"this_property": ["r²SCAN single point with electric field gradients (12 atoms, 288 k-points): 18 s on 4 vCPUs (AMD EPYC).", "r²SCAN single point (12 atoms, 288 k-points): 19 s on 4 vCPUs (AMD EPYC).", "Together these used 2.5 vCPU-minutes."]}}